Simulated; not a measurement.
{"formula": "Cr4GaAl", "space_group": "Cmmm", "property": "electric field gradients and quadrupole couplings", "method": {"name": "r²SCAN", "program": "dft", "known_error": "In our tests on 74 crystals, none a known magnet or with a U, 83 quadrupole couplings lay typically 10% from the measured ones, but small ones can be far off, and in four salts with nearly degenerate d orbitals Fe's Mössbauer splittings were mostly 1.6 to 3 times too large."}, "notes": ["The gradients are for atoms at rest. Vzz is the tensor's principal value of largest size. A coupling is the size of eQVzz/h, for the isotope's tabulated quadrupole moment Q (Stone, IAEA, INDC(NDS)-0833, 2021). A site's number counts its element's sites in the structure's order.", "The gradients are those of the magnetic state, whose order, uneven filling of the orbitals or slight distortion can give a site a gradient or an asymmetry that the structure's symmetry forbids. Where it makes a site's atoms differ, the largest is given. An NQR line leaves out the hyperfine field of that order, which would split it.", "The remaining notes are on the crystal's structure and ground state.", "r²SCAN puts the magnetic metals Cr, Fe and Co too low in energy beside many of their compounds, so one that has been made can seem unstable, most of all where that element is among its competing phases.", "r²SCAN can give a metal moments that are too large, or that the real one lacks, and can choose the wrong order."], "caution": "Some of these results are doubtful; see the notes after them.", "structure": {"cell": {"a": 4.27, "b": 8.842, "c": 4.27}, "sites": [["Cr", "4i", 0, 0.3265, 0], ["Cr", "4j", 0, 0.1741, 0.5], ["Ga", "2a", 0, 0, 0], ["Al", "2c", 0.5, 0, 0.5]], "relaxed_in": "r²SCAN", "starting_structure": "a calculated one from the Alexandria database"}, "values": {"sites": {"Cr1": {"Vzz_1e21_V_per_m2": -0.68, "asymmetry": 0.3, "isotope": "53Cr", "quadrupole_coupling_size_MHz": 2.48, "highest_NQR_line_MHz": 1.26}, "Cr2": {"Vzz_1e21_V_per_m2": -1.01, "asymmetry": 0.23, "isotope": "53Cr", "quadrupole_coupling_size_MHz": 3.67, "highest_NQR_line_MHz": 1.85}, "Ga": {"Vzz_1e21_V_per_m2": -1.18, "asymmetry": 0.07, "isotope": "69Ga", "quadrupole_coupling_size_MHz": 4.9, "highest_NQR_line_MHz": 2.45}, "Al": {"Vzz_1e21_V_per_m2": -0.74, "asymmetry": 0.04, "Vzz_axis": "along b (towards a neighbouring Cr)", "isotope": "27Al", "quadrupole_coupling_size_MHz": 2.62, "highest_NQR_line_MHz": 0.785}}}, "ground_state": {"method": "r²SCAN", "program": "dft", "energy_above_hull_meV_per_atom": 23, "magnetic_order": "antiferromagnetic"}, "notes_on_the_results": {"notes": ["By Löwdin's projections, Al's p orbital along the axis of Vzz holds 0.90 electrons, and the two across it 0.78 each on average. These counts move charge from anions to cations, so they compare only between sites with like neighbours, and to about 0.03 electron. In our tests an imbalance of under 0.2 electron followed the gradient poorly.", "At Cr1, Cr2 and Ga, a coarser mesh of k-points may change the gradient by up to a quarter, or by 0.04 × 10²¹ V/m² where it is small.", "The remaining notes are on the crystal's structure and ground state.", "Another structure of this formula, one from OQMD in space group P4/mmm, lies 6 meV per atom below the crystal."]}, "run_times": {"this_property": ["r²SCAN single point with electric field gradients, 2 runs (12 atoms, spin-polarised): 18 s (512 k-points) and 34 s (1,210 k-points) on 16 vCPUs (AMD EPYC).", "r²SCAN single point (12 atoms, 512 k-points, spin-polarised): 26 s on 16 vCPUs (Intel Xeon).", "Together these used 21 vCPU-minutes."]}}